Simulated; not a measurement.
{"formula": "LiYSiO4", "space_group": "Pnma", "property": "band gap", "method": {"name": "HSE06, without phonons or spin–orbit coupling, but for the values that name the coupling", "program": "dft"}, "notes": ["Coordinates of k are in the reciprocal axes of the conventional cell."], "caution": "The crystal's structure or ground state is in some doubt; see the notes after the results.", "structure": {"cell": {"a": 10.787, "b": 6.33, "c": 4.902}, "sites": [["Li", "4a", 0, 0, 0], ["Y", "4c", 0.2218, 0.25, 0.4659], ["Si", "4c", 0.4148, 0.25, 0.9059], ["O", "4c", 0.0528, 0.25, 0.7243], ["O", "4c", 0.4062, 0.25, 0.2332], ["O", "8d", 0.1594, 0.5484, 0.2649]], "relaxed_in": "r²SCAN", "starting_structure": "a calculated one from the Materials Cloud three-dimensional crystals database, as copied in the data set Massive Atomic Diversity"}, "values": {"band_gap_eV": 6.64, "gap_type": "indirect", "valence_top_at": "zone-boundary point k = (0.5, 0, 0.5)", "conduction_bottom_at": "Γ", "least_direct_gap_eV": 6.68, "least_direct_gap_at": "Γ", "band_gap_with_spin_orbit_eV": 6.64}, "ground_state": {"method": "r²SCAN", "program": "dft", "energy_above_hull_meV_per_atom": 16, "band_gap_eV": 5.56, "magnetic_order": "none"}, "notes_on_the_results": {"notes": ["Spin–orbit coupling doesn't change the gap in r²SCAN on this structure, and so is taken not to change HSE06's.", "The remaining notes are on the crystal's structure and ground state.", "The crystal lies 16 meV per atom above another structure of this formula, one from the Materials Project in space group P2_1/c."], "on_the_method": {"known_error": "In our tests on 19 crystals other than halides to which it gave over 6 eV, HSE06 missed the measured gap, mostly an edge of absorption, by 0.65 eV on average, and was usually too narrow."}}, "run_times": {"this_property": ["HSE06 single point with band energies (28 atoms, 18 k-points, bands at 6 k-points): 31 s on 16 vCPUs (AMD EPYC).", "r²SCAN+SOC single point with band energies (28 atoms, 36 k-points, with a search for the band edges over many further k-points): 21 s on 16 vCPUs (AMD EPYC).", "Together these used 14 vCPU-minutes.", "Of these, the runs added for a study of the band edges with spin–orbit coupling (methods run: r²SCAN+SOC) used 5.6 vCPU-minutes.", "A calculation may also rest on runs that weren't added for it."]}}